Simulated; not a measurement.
{"formula": "La4SnSe2S", "space_group": "Imma", "property": "orbital make-up of the electronic states", "method": {"name": "r²SCAN+rVV10, with Löwdin's projections of the states", "program": "our DFT code", "known_error": "In our tests on 61 crystals, our DFT code and VASP agreed within 0.05 eV on a centre and 1 point on a share nine times in ten, but another choice of orbitals often changes a share by 10 to 60% of itself, and typically moves a centre by 0.1 eV, or by 0.3 for an early metal's d and 0.7 for a metal's p."}, "notes": ["Our DFT code projects the states on free atoms' orbitals, made orthogonal by Löwdin's method, and our own script averages over energy, so counts and shares are approximate.", "A shell's centre is the mean energy of the middle 80% of its filled states, over all its element's atoms, and its marks are the means around their 10% and 90% points. Its count includes its share of the bonds, so a formally empty shell has one too.", "Energies are from the Fermi level, and states are counted down to −12 eV, or −17 for La 5d, Sn 5s, Sn 5p, Se 4p and S 3p. A shell may have gaps between its marks, so its centre is a mean and needn't be a level. Weight in a distant band can pull a mark far out, and the centre too.", "Densities of states are of both spins, and are converged to about 5%, except beside narrow peaks and in dips. Those at the Fermi level are averaged over about 0.1 eV, so beside a steep edge they take in its tail.", "The rest of the states lies in shells that aren't named, such as most elements' outer s, or in no orbital, as between the atoms. Most metals' empty p shells aren't projected on, so their neighbours' counts and shares take in part of that weight.", "The d shell of La is wide enough to take in part of the neighbours' states, so its weight in the filled states and at the Fermi level can be too high.", "The f shell of La is empty in the free atom, so its count is mixed in from other states, and its weight in the filled states and at the Fermi level depends much on the projection.", "These states are calculated without spin–orbit coupling, which would split Se 4p and Sn 5p."], "structure": {"cell": {"a": 8.683, "b": 8.765, "c": 12.347}, "sites": [["La", "8h", 0, 0.0084, 0.7476], ["La", "8i", 0.2435, 0.25, 0.5039], ["Sn", "4a", 0, 0, 0], ["Se", "4b", 0, 0, 0.5], ["Se", "4c", 0.25, 0.25, 0.25], ["S", "4d", 0.25, 0.25, 0.75]], "relaxed_in": "r²SCAN+rVV10", "starting_structure": "a calculated one from the Alexandria database"}, "values": {"filled_shells": {"La 5d": {"electrons_per_atom": 2.0, "centre_eV": null, "lower_mark_eV": null, "upper_mark_eV": -0.4}, "La 4f": {"electrons_per_atom": 0.2, "centre_eV": -2.09, "lower_mark_eV": -4.5, "upper_mark_eV": -0.2}, "Sn 5s": {"electrons_per_atom": 1.3, "centre_eV": -6.98, "lower_mark_eV": -7.2, "upper_mark_eV": -5.8}, "Sn 5p": {"electrons_per_atom": 2.9, "centre_eV": -1.43, "lower_mark_eV": -2.2, "upper_mark_eV": -0.8}, "Se 4p": {"electrons_per_atom": 4.5, "centre_eV": -4.18, "lower_mark_eV": -4.9, "upper_mark_eV": -3.5}, "S 3p": {"electrons_per_atom": 4.6, "centre_eV": -4.37, "lower_mark_eV": -5.0, "upper_mark_eV": -3.7}}, "states_at_the_fermi_level_per_eV_per_atom": 0.4, "mean_states_per_eV_per_atom_in_ranges_from_the_fermi_level": {"−1.5 to 0 eV": 0.46, "−0.3 to 0 eV": 0.4, "0 to 0.3 eV": 0.43, "0 to 1.5 eV": 0.92}, "shares_at_the_fermi_level_percent": {"La 5d": 70, "La 4f": 14, "Sn 5p": 6, "Se 4p": 4, "S 3p": 1, "the rest": 5}, "states_at_the_fermi_level_per_eV_per_atom_of_its_element": {"La 5d": 0.56, "La 4f": 0.12, "Sn 5s": 0.001, "Sn 5p": 0.18, "Se 4p": 0.058, "S 3p": 0.04}}, "ground_state": {"method": "r²SCAN+rVV10", "program": "our DFT code", "energy_above_hull_meV_per_atom": 32, "magnetic_order": "none"}, "notes_on_the_results": {"notes": ["Part of La 5d lies far down, among the s bands, which pull its lower mark down to −8.1 eV, and can pull its centre too, which comes out at −2.88 eV, so neither is given as a value.", "Within 1.5 eV of the Fermi level the density of states, per eV and atom and averaged over about 0.1 eV, is highest (3.41) at the upper end of that range. Within 1.5 eV of the Fermi level it is lowest (0.18) at −0.65 eV."]}, "run_times": {"this_property": ["Our DFT code, r²SCAN+rVV10 single point with density of states (16 atoms, 6×6×6 k-mesh, 11×11×11 k-mesh for the density of states): 84 s on 16 vCPUs (AMD EPYC)."]}}